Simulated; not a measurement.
{"formula": "Ba3Ir2NbO9", "space_group": "P6_3/mmc", "property": "Mössbauer parameters", "of": {"nucleus": "193Ir"}, "method": {"name": "r²SCAN", "program": "dft", "known_error": "These runs use the DFT code's usual PAW data, as the ground state did."}, "notes": ["The hyperfine field rests on the calculated magnetic order, leaves out its orbital and dipolar parts, which can be as large, and isn't given as a value. It has hardly been tested at this nucleus, and may be several times off.", "Spin–orbit coupling is left out, which can move the gradients at and beside Ir. In our tests it moved some heavy elements' by next to nothing, and Bi's in Bi₂Se₃ by over half.", "The gradients are those of the magnetic state, whose order, uneven filling of the orbitals or slight distortion can give a site a gradient or an asymmetry that the structure's symmetry forbids.", "The gradient at Ir depends on how its open d shell is filled, which spin–orbit coupling, left out here, can change. In our tests on four salts of Fe with nearly degenerate d orbitals, the splittings were mostly 1.6 to 3 times too large.", "The remaining notes are on the crystal's structure and ground state.", "r²SCAN can choose the wrong magnetic order, or give one to a crystal that really has none."], "caution": "The crystal's structure or ground state is in some doubt; see the notes after the results.", "values": {"sites": {"Ir": {"isomer_shift_mm_per_s": -1.48, "quadrupole_splitting_mm_per_s": 3.43, "Vzz_1e21_V_per_m2": 22.2, "asymmetry": 0.03, "Vzz_axis": "along c", "contact_hyperfine_field_T": null}}}, "structure": {"cell": {"a": 5.756, "c": 14.358}, "sites": [["Ba", "2b", 0, 0, 0.25], ["Ba", "4f", "1/3", "2/3", 0.0958], ["Ir", "4f", "1/3", "2/3", 0.659], ["Nb", "2a", 0, 0, 0], ["O", "6h", 0.5101, 0.0202, 0.25], ["O", "12k", 0.1638, 0.3276, 0.579]], "relaxed_in": "r²SCAN", "starting_structure": "a guess, made by putting other elements into another crystal's structure, and relaxing or resizing it with learned potentials"}, "ground_state": {"method": "r²SCAN", "program": "dft", "energy_above_hull_meV_per_atom": 5, "magnetic_order": "antiferromagnetic"}, "notes_on_the_results": {"notes": ["The parameters are for atoms at rest. Velocities are for the γ ray of 73 keV. The splitting has the sign of eQVzz, for the ground level's tabulated quadrupole moment Q of +751 mb (Stone, IAEA, INDC(NDS)-0833, 2021).", "At Ir the calculation gives a contact hyperfine field of size 19.9 T.", "By Löwdin's projections in the DFT code, Ir's d orbitals hold 7.16 electrons, and dxy + dx²−y² − (dxz + dyz)/2 − dz² is +0.34, with z along the axis of Vzz. These counts move charge from anions to cations, so they compare only between sites with like neighbours, and to about 0.03 electron. A positive imbalance makes Vzz more positive, but uneven p orbitals, which aren't counted, often outweigh it.", "The isomer shift is against Ir metal, from the density at the nucleus by a straight line that is fitted to the measured shifts of 7 sites. So few sites make the known error itself unsure, and five of them are complex ions, which we calculated in salts of our own choice.", "The remaining notes are on the crystal's structure and ground state.", "The crystal's relaxation began in space group C2/c with 30 atoms in the primitive cell, and ended within 0.03 Å of the higher symmetry of space group P6_3/mmc.", "In r²SCAN, a gap as narrow as this crystal's is often half the real one, or less.", "We don't give the band gap with spin–orbit coupling, which is in doubt."]}, "run_times": {"this_property": ["r²SCAN single point with electric field gradients (60 atoms, 120 k-points, spin-polarised): 2.6 min on 16 vCPUs (Intel Xeon).", "r²SCAN single point (60 atoms, 120 k-points, spin-polarised): 4.5 min on 16 vCPUs (AMD EPYC).", "Together these used 1.9 vCPU-hours."]}}